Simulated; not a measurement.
{"formula": "Pt2NiGe", "space_group": "I4/mcm", "property": "shifts of the vibrations at Γ with pressure", "method": {"name": "harmonic modes at Γ, from force constants by displacements in r²SCAN, in cells with 2% less and more volume, with the shape and atoms relaxed, in the same magnetic order", "program": "The DFT code, with our own scripts for the modes and their slopes", "known_error": "In our only test on a metal, Sb, the slope was nearly twice the measured one, while in 14 insulators without moments, half of 62 measured slopes, all under 10 cm⁻¹ per GPa, were met within 0.4."}, "notes": ["A Grüneisen parameter is −d ln ν/d ln V, and a slope is that times the frequency over the bulk modulus, both at zero pressure and 0 K.", "A line whose frequency is imaginary or zero is given no shift.", "In our tests, two codes' Grüneisen parameters differed by up to 0.15 for lines above 170 cm⁻¹, and mostly by up to 0.4 for those from 90 to 150, and none under 90 was compared. For a line near 90 cm⁻¹ that pressure softens fast, they were −5.9 and −4.4.", "A negative frequency is an imaginary one.", "The k-points can move a metal's low modes far: in our tests a denser mesh raised one by half in one metal, and made a large imaginary one real in another.", "The values leave out spin–orbit coupling."], "caution": "Some of these results are doubtful; see the notes after them.", "structure": {"cell": {"a": 5.477, "c": 7.443}, "sites": [["Pt", "8h", 0.2238, 0.7238, 0], ["Ni", "4a", 0, 0, 0.25], ["Ge", "4b", 0, 0.5, 0.25]], "relaxed_in": "r²SCAN", "starting_structure": "a calculated one from the Open Quantum Materials Database"}, "values": {"highest_mode_slope_cm-1_per_GPa": null, "highest_mode_gruneisen_parameter": null, "least_gruneisen_parameter_of_modes_from_50_cm-1": null, "modes": [{"frequency_cm-1": -57, "symmetry": "Eg", "allowed_in": "Raman", "gruneisen_parameter": null, "slope_cm-1_per_GPa": null, "kinetic_energy_and_motion": "Pt 67%, Ni 20%"}, {"frequency_cm-1": 57, "symmetry": "A1g", "allowed_in": "Raman", "gruneisen_parameter": null, "slope_cm-1_per_GPa": null, "kinetic_energy_and_motion": "Pt 100%"}, {"frequency_cm-1": 77, "symmetry": "B1u", "allowed_in": "neither Raman nor infrared", "gruneisen_parameter": null, "slope_cm-1_per_GPa": null, "kinetic_energy_and_motion": "Pt 100%"}, {"frequency_cm-1": 90, "symmetry": "B1g", "allowed_in": "Raman", "gruneisen_parameter": null, "slope_cm-1_per_GPa": null, "kinetic_energy_and_motion": "Pt 100%"}, {"frequency_cm-1": 93, "symmetry": "Eu", "allowed_in": "infrared", "gruneisen_parameter": null, "slope_cm-1_per_GPa": null, "kinetic_energy_and_motion": "Ge 65%, Pt 27%"}, {"frequency_cm-1": 113, "symmetry": "Eg", "allowed_in": "Raman", "gruneisen_parameter": null, "slope_cm-1_per_GPa": null, "kinetic_energy_and_motion": "Ge 72%, Ni 27%; stretches Pt–Ge"}, {"frequency_cm-1": 123, "symmetry": "B2g", "allowed_in": "Raman", "gruneisen_parameter": null, "slope_cm-1_per_GPa": null, "kinetic_energy_and_motion": "Ge 53%, Pt 47%"}, {"frequency_cm-1": 137, "symmetry": "Eu", "allowed_in": "infrared", "gruneisen_parameter": null, "slope_cm-1_per_GPa": null, "kinetic_energy_and_motion": "Ni 52%, Pt 35%"}, {"frequency_cm-1": 139, "symmetry": "A2g", "allowed_in": "neither Raman nor infrared", "gruneisen_parameter": null, "slope_cm-1_per_GPa": null, "kinetic_energy_and_motion": "Pt 67%, Ni 33%"}, {"frequency_cm-1": 166, "symmetry": "A2u", "allowed_in": "infrared", "gruneisen_parameter": null, "slope_cm-1_per_GPa": null, "kinetic_energy_and_motion": "Ge 75%, Ni 21%; stretches Pt–Ge"}, {"frequency_cm-1": 189, "symmetry": "Eg", "allowed_in": "Raman", "gruneisen_parameter": null, "slope_cm-1_per_GPa": null, "kinetic_energy_and_motion": "Ni 53%, Pt 32%"}, {"frequency_cm-1": 200, "symmetry": "Eu", "allowed_in": "infrared", "gruneisen_parameter": null, "slope_cm-1_per_GPa": null, "kinetic_energy_and_motion": "Pt 63%, Ni 28%"}, {"frequency_cm-1": 224, "symmetry": "A2u", "allowed_in": "infrared", "gruneisen_parameter": null, "slope_cm-1_per_GPa": null, "kinetic_energy_and_motion": "Ni 68%, Pt 21%"}, {"frequency_cm-1": 225, "symmetry": "B2g", "allowed_in": "Raman", "gruneisen_parameter": null, "slope_cm-1_per_GPa": null, "kinetic_energy_and_motion": "Pt 53%, Ge 47%; stretches Pt–Ge"}, {"frequency_cm-1": 231, "symmetry": "A2g", "allowed_in": "neither Raman nor infrared", "gruneisen_parameter": null, "slope_cm-1_per_GPa": null, "kinetic_energy_and_motion": "Ni 67%, Pt 33%"}], "bulk_modulus_GPa": 210, "percent_change_of_axes_for_1_percent_of_volume": {"a": 0.31, "c": 0.37}}, "ground_state": {"method": "r²SCAN", "program": "dft", "energy_above_hull_meV_per_atom": 54, "magnetic_order": "antiferromagnetic"}, "notes_on_the_results": {"notes": ["If it's really a metal, free electrons largely hide the infrared lines.", "An imaginary frequency means that in r²SCAN the crystal would distort along that vibration. Moving the atoms along the vibration at 57i cm⁻¹ would lower the space group to C2/c or C2/m, or further, depending on how its components are combined.", "No shift counts as a value, since the structure is unstable as calculated.", "Its harmonic spectrum, by frozen waves, has a mode of 57i cm⁻¹ at Γ, so the crystal may distort at 0 K, and all of this is for the undistorted structure. r²SCAN can invent an imaginary mode in a magnetic metal: in our test it gave a stable ferromagnet (hcp Co) a large one, in two programs.", "The remaining notes are on the crystal's structure and ground state.", "Another structure of this formula, one from the Materials Project in space group Fmmm, lies 38 meV per atom below the crystal.", "Only some starts reach its moments, and DFT often gives such a metal moments that the real one lacks, so this one's may not be real."]}, "run_times": {"this_property": ["r²SCAN relaxation in a fixed cell, 7 runs (8 atoms, 9×9×9 k-mesh, spin-polarised): from 19 s (1 step) to 29 s (3 steps) on 16 vCPUs (AMD EPYC), summing to 2.5 min.", "r²SCAN finite-difference Γ-point phonons with their ground state, 3 runs (8 atoms, 9×9×9 k-mesh, spin-polarised): 9.4 to 14 min each on 16 vCPUs (Intel Xeon), summing to 36 min.", "Together these used 10 vCPU-hours."]}}